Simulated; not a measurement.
{"formula": "CsLiNpO3", "space_group": "Cmcm", "property": "effective masses", "method": {"name": "r²SCAN without spin–orbit coupling or phonons, as the bare bands' conductivity masses, averaged over each edge's carriers at 300 K", "program": "The DFT code and BoltzTraP2 26.3.1"}, "notes": ["A carrier's mass is the harmonic mean over directions.", "The distance to the next band is the least at one k-point, among the states within 0.1 eV of the edge.", "A density-of-states mass is that of one band with both spins which would hold as many carriers.", "The moments are held in their order, which a real crystal may have lost at 300 K. Another order, even of nearly the same energy, can halve or double a heavy mass.", "Values are capped at 50 mₑ. A heavier mass is only rough, and the interpolation's noise can make it far too light.", "In reality an actinide's 5f bands are much changed by spin–orbit coupling and by correlation, which are left out, so the figures for any edge that is made of them are only a rough guide.", "Coordinates of k are in the reciprocal axes of the conventional cell.", "The remaining notes are on the crystal's structure and ground state.", "A partly filled 5f shell has several states in r²SCAN, and a calculation can end in one that is up to 0.1 eV per atom above the lowest, with another gap and another ranking of the magnetic orders.", "The ground state's moments on neptunium are the spins alone, without the orbital moments that spin–orbit coupling brings. The real moments on neptunium, and their order, may be quite different, or they may vanish.", "r²SCAN puts the filled 5f levels of neptunium too high and the empty ones too low, so the real gap may be much wider than r²SCAN's, as it was by 1.5 to 2 eV in our tests of three dioxides.", "With spin–orbit coupling a gap in r²SCAN is usually too narrow, so it needn't be nearer the real one than the gap without.", "r²SCAN can choose the wrong magnetic order, or give one to a crystal that really has none."], "caution": "Some of these results are doubtful; see the notes after them.", "values": {"electron_mass_mₑ": 3.7, "electron_masses_by_direction_mₑ": {"along c": 2.2, "along a": 3.2, "along b": 29}, "electron_density_of_states_mass_mₑ": 3.9, "effective_density_of_conduction_states_at_300_K_per_cm3": 1.9e+20, "conduction_bottom_at": "near k = (0.37, 0, 0)", "distance_to_the_next_conduction_band_of_its_spin_eV": 0.07, "distance_to_the_conduction_bottom_of_the_other_spin_eV": 0.86, "hole_mass_mₑ": 13, "hole_masses_by_direction_mₑ": {"along c": 7.7, "along a": 9.5, "along b": "over 50"}, "hole_density_of_states_mass_mₑ": 10, "effective_density_of_valence_states_at_300_K_per_cm3": 8.2e+20, "valence_top_at": "zone-boundary point k = (0, 1, 0)", "distance_to_the_next_valence_band_of_its_spin_eV": 0.0, "distance_to_the_valence_top_of_the_other_spin_eV": 2.35}, "structure": {"cell": {"a": 3.567, "b": 13.065, "c": 8.985}, "sites": [["Cs", "4c", 0, 0.266, 0.25], ["Li", "4c", 0, 0.5451, 0.25], ["Np", "4a", 0, 0, 0], ["O", "4c", 0, 0.972, 0.25], ["O", "8f", 0, 0.4, 0.5525]], "relaxed_in": "r²SCAN", "starting_structure": "a calculated one from the Alexandria database"}, "ground_state": {"method": "r²SCAN", "program": "dft", "energy_above_hull_meV_per_atom": 0, "magnetic_order": "ferromagnetic", "kind_of_order_is_decided_in_this_method": false}, "notes_on_the_results": {"notes": ["Holes, whose edge lies at the zone-boundary point k = (0, 1, 0): 7.67 mₑ along c, 9.50 along a and 270 along b, with a harmonic mean of 12.5. Their density-of-states mass, that of one band with both spins which would hold as many carriers as all their valleys do, is 10.2 mₑ. At the edge's own wavevector, the next band of its spin lies 0.03 eV lower. Among the states within 0.1 eV of the edge, that vertical distance falls to zero. The other spin's edge lies about 2.35 eV lower.", "HSE06 puts the conduction bottom at zone-boundary point k = (0.5, 0.5, 0), so the electrons' masses may differ from these.", "HSE06 puts the valence top at zone-boundary point k = (0.5, 0.5, 0), so the holes' masses may differ from these.", "The gap of these bands, 1.10 eV, is well under HSE06's, 2.93, so their edges may be other states than the real ones, or have other shapes.", "The remaining notes are on the crystal's structure and ground state.", "The magnetic order is undecided, since the lowest states are too close to rank with confidence."], "on_the_method": {"known_error": "We have no test on magnets or on bands as narrow as its electrons' and holes', whose masses depend strongly on the functional, and whose real carriers often hop as small polarons."}}, "run_times": {"this_property": ["r²SCAN single point with band energies, 6 runs (12 atoms, 320 k-points, spin-polarised): from 54 s (bands at 289 k-points) to 87 s (bands at 320 k-points) on 16 vCPUs (Intel Xeon), summing to 7.1 min.", "BoltzTraP2, band interpolation and Boltzmann transport (12 atoms, 10 bands, 411 irreducible k-points): 10 s on 4 vCPUs (AMD EPYC).", "Together these used 1.9 vCPU-hours."]}}